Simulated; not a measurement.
{"formula": "ScHf6N8", "space_group": "Fm-3m", "property": "surface energy and work function", "of": {"face": "(1 0 0)", "terminations": ["Hf4N4, with ScHf2N4 at 2.24 Å beneath it as cut", "ScHf2N4, with Hf4N4 at 2.24 Å beneath it as cut"]}, "method": {"name": "r²SCAN on a slab", "program": "dft", "known_error": "In our r²SCAN tests, work functions were 0.2 eV too low on average and up to 0.7 (37 faces of 16 crystals), and five elements' mean surface energies within 21% of measurement; compounds' are untested."}, "notes": ["The surface stress is rough: in our test on one face of a metal, it went from 0.8 to 1.9 N/m with the mesh and the thickness.", "The cut breaks 19.9 Hf–Hf (3.17 Å), 14.9 Hf–N (2.24 Å), 9.9 Sc–Hf (3.17 Å) and 2.5 Sc–N (2.17 Å) bonds per nm², for the two new faces together.", "The slab's two sides differ, so its energy and stress are their means, and any pair of numbers is in the order of the terminations.", "The slab is bare and stoichiometric. A learned potential (PET-OMat) chose its cut and starting positions, from which r²SCAN relaxed it, with its middle held. A reconstruction may have been missed, and no other thickness was tried.", "The values leave out spin–orbit coupling."], "structure": {"cell": {"a": 8.97}, "sites": [["Sc", "4a", 0, 0, 0], ["Hf", "24d", 0, 0.25, 0.25], ["N", "8c", 0.25, 0.25, 0.25], ["N", "24e", 0.2425, 0, 0]], "relaxed_in": "r²SCAN", "starting_structure": "a calculated one from the Alexandria database", "slab": {"atoms": 45, "thickness_A": 13.5, "surface_cell": {"a": 6.34, "b": 6.34, "gamma": 90.0}}}, "values": {"mean_surface_energy_J_per_m2": 1.61, "work_function_eV": [2.14, 2.7], "mean_tensile_surface_stress_averaged_over_directions_N_per_m": 3.1, "outer_atoms_move_out_from_slab_middle_A": [{"N": {"least": 0.02, "greatest": 0.14}, "Hf": -0.13}, {"Sc": 0.02, "Hf": -0.04, "N": -0.07}]}, "ground_state": {"method": "r²SCAN", "program": "dft", "energy_above_hull_meV_per_atom": 28, "magnetic_order": "none"}, "run_times": {"this_property": ["The learned potential PET-OMat, first guess at the structure, which DFT may not use (15 atoms): 9 s on 4 vCPUs (AMD EPYC).", "The learned potential PET-OMat, screening and relaxations of candidate slabs, 3 runs (at most 112 atoms): from 37 s (1 face) to 89 s (8 faces) on 16 vCPUs, summing to 3.1 min.", "r²SCAN relaxation in a fixed cell (45 atoms, 36 k-points, cell with vacuum, 5 steps): 39 s on 16 vCPUs (AMD EPYC).", "r²SCAN single point (45 atoms, 81 k-points, cell with vacuum): 39 s on 16 vCPUs (AMD EPYC).", "r²SCAN single point (15 atoms, 1,215 k-points): 1.9 min on 4 vCPUs (Intel Xeon 6975P-C).", "r²SCAN relaxation in a fixed cell, 2 runs (60 atoms, cell with vacuum): 83 s (30 k-points, 5 steps) and 2.3 min (24 k-points, 6 steps) on 16 vCPUs (AMD EPYC).", "r²SCAN single point, 3 runs: from 88 s (60 atoms, 45 k-points, cell with vacuum) to 2.3 min (30 atoms, 585 k-points) on 16 vCPUs (AMD EPYC), summing to 5.4 min.", "r²SCAN single point (15 atoms, 1,323 k-points): 4.6 min on 4 vCPUs (Intel Xeon).", "Together these used 4.0 vCPU-hours.", "These runs were for 3 cuts of its faces together."]}}